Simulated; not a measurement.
{"formula": "C19H17NS2", "space_group": "P-1", "property": "spin–orbit splittings at the band edges", "method": {"name": "r²SCAN with spin–orbit coupling", "program": "dft", "known_error": "In our tests on 11 semiconductors with no atom heavier than tellurium, r²SCAN's split-off energies were typically 5% under the measured ones (in Carrier and Wei, arXiv:cond-mat/0403409), while its gaps are usually too narrow, and its spin splittings have had only one test against measurement (Sakano et al., arXiv:1205.3005)."}, "notes": ["The bands, and so the gap, were made self-consistent with spin–orbit coupling, with no atom moved.", "The crystal has an inversion, which with time reversal keeps every level twofold, so no band's spins are split.", "Coordinates of k are in the reciprocal axes of the conventional cell.", "The remaining notes are on the crystal's structure and ground state.", "In a crystal of molecules, the gap in r²SCAN+rVV10 was typically 35 to 45% narrower than by G₀W₀ in our tests."], "structure": {"cell": {"a": 8.71, "b": 10.179, "c": 10.097, "alpha": 100.75, "beta": 113.92, "gamma": 98.44}, "sites": [["C", "2i", -0.0104, 0.3788, 0.0937], ["C", "2i", -0.012, 0.4694, 0.2143], ["C", "2i", 0.0394, 0.1076, 0.3327], ["C", "2i", 0.1606, 0.0154, 0.3386], ["C", "2i", 0.1444, 0.3515, 0.1012], ["C", "2i", 0.1417, 0.5323, 0.3453], ["C", "2i", 0.2383, 1.0051, 0.2415], ["C", "2i", 0.2353, 0.1638, 0.7606], ["C", "2i", 0.2966, 0.8621, 0.4532], ["C", "2i", 0.2984, 0.4165, 0.2306], ["C", "2i", 0.2972, 0.5059, 0.3521], ["C", "2i", 0.273, 0.0907, 0.8694], ["C", "2i", 0.3495, 0.9188, 0.2537], ["C", "2i", 0.318, 0.7834, 0.5679], ["C", "2i", 0.38, 0.846, 0.3617], ["C", "2i", 0.3486, 0.2884, 0.7883], ["C", "2i", 0.423, 0.1459, 0.0063], ["C", "2i", 0.4649, 0.7302, 0.9678], ["C", "2i", 0.5003, 0.6586, 0.0773], ["H", "2i", 0.0049, 0.8964, 0.581], ["H", "2i", 0.1026, 0.2148, 0.3503], ["H", "2i", 0.1316, 0.5063, 0.7925], ["H", "2i", 0.1304, 0.6691, 0.0078], ["H", "2i", 0.1456, 0.2819, 0.0063], ["H", "2i", 0.1193, 0.1245, 0.6551], ["H", "2i", 0.2086, 0.0624, 0.1576], ["H", "2i", 0.3165, 0.8466, 0.6673], ["H", "2i", 0.3172, 0.3439, 0.7024], ["H", "2i", 0.3482, 0.6911, 0.862], ["H", "2i", 0.4125, 0.9069, 0.1805], ["H", "2i", 0.4173, 0.5562, 0.4523], ["H", "2i", 0.4116, 0.5627, 0.058], ["H", "2i", 0.4203, 0.3976, 0.2365], ["H", "2i", 0.4677, 0.779, 0.3748], ["H", "2i", 0.4382, 0.7496, 0.6025], ["H", "2i", 0.4531, 0.0901, 0.0915], ["N", "2i", 0.1886, 0.945, 0.4415], ["S", "2i", 0.1314, 0.6369, 0.5009], ["S", "2i", 0.1472, 0.9293, 0.8486]], "relaxed_in": "r²SCAN+rVV10", "starting_structure": "a measured one from the Crystallography Open Database"}, "values": {"r²SCAN_gap_without_the_coupling_eV": 3.22, "r²SCAN_gap_with_the_coupling_eV": 3.22, "valence_top_at": "near k = (−0.32, 0.14, 0.12)", "conduction_bottom_at": "zone-boundary point k = (0, 0.5, 0)", "valence_spin_splitting_meV": 0, "valence_spin_splitting_coefficient_α_eV_Å": 0, "conduction_spin_splitting_meV": 0, "conduction_spin_splitting_coefficient_α_eV_Å": 0}, "ground_state": {"method": "r²SCAN+rVV10", "program": "dft", "energy_above_hull_meV_per_atom": 171, "magnetic_order": "none"}, "notes_on_the_results": {"notes": ["Without the coupling, neither edge is a threefold level that lies clear of the other bands, so no split-off energy is given.", "The remaining notes are on the crystal's structure and ground state.", "Its volume ends 5% smaller than in the measured structure from which it began. The calculation leaves out thermal and zero-point expansion."]}, "run_times": {"this_property": ["r²SCAN single point, 2 runs (78 atoms): 13 s (60 k-points) and 19 s (18 k-points) on 16 vCPUs.", "r²SCAN single point with band energies, 3 runs (78 atoms, 18 k-points): from 21 s (bands at 15 k-points) to 2.3 min (bands at 75 k-points) on 16 vCPUs (Intel Xeon), summing to 3.5 min.", "r²SCAN+SOC single point with band energies (78 atoms, 18 k-points, with a search for the band edges over many further k-points): 60 s on 16 vCPUs (Intel Xeon).", "Together these used 81 vCPU-minutes."]}}